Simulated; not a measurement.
{"formula": "Mg2Zn2As3", "space_group": "C2/m", "property": "relaxed structure and formation energy", "method": {"name": "r²SCAN", "program": "dft", "known_error": "On compounds other than oxides and halides in our tests, it missed measured formation enthalpies by 0.06 eV per atom and volumes by 1.6% on average. Its competing phases and elements may have used any of our builds. Put on one zero, their energies agreed within 0.13 meV per atom in nine of ten, but about one magnetic run in fifty ended in another state."}, "notes": ["A learned potential took the relaxation's first steps, and DFT finished it. No distortion of lower symmetry was looked for, except any that an order of spins or orbitals brings, so the crystal may be unstable against one.", "The hull is built from a list of measured and predicted phases of these elements, in the same method. Most of those were relaxed by a learned potential and then loosely by DFT, which in a few left the potential's cell as it was.", "A label such as Mg1 counts that element's sites, in the structure's order.", "The formation energy is relative to hcp Mg, hcp Zn and black As (not its usual form).", "Our list of phases has no other structure of this formula, so none was compared."], "caution": "Some of these results are doubtful; see the notes after them.", "structure": {"cell": {"a": 15.136, "b": 4.046, "c": 10.879, "beta": 124.88}, "sites": [["Mg", "4i", 0.1448, 0, 0.4865], ["Mg", "4i", 0.2359, 0, 0.8222], ["Zn", "4i", 0.0695, 0, 0.1474], ["Zn", "4i", 0.4372, 0, 0.1877], ["As", "4i", 0.1366, 0, 0.9828], ["As", "4i", 0.3572, 0, 0.6918], ["As", "4i", 0.4041, 0, 0.3871]], "relaxed_in": "r²SCAN", "before_relaxation": {"source": "a guess, made by putting other elements into another crystal's structure, and relaxing or resizing it with learned potentials", "space_group": "C2/m", "cell": {"a": 15.21, "b": 4.051, "c": 10.907, "beta": 125.25}, "sites": [["Mg", "4i", 0.1459, 0, 0.4898], ["Mg", "4i", 0.234, 0, 0.8241], ["Zn", "4i", 0.0707, 0, 0.1493], ["Zn", "4i", 0.4396, 0, 0.1902], ["As", "4i", 0.1357, 0, 0.983], ["As", "4i", 0.3569, 0, 0.6911], ["As", "4i", 0.4035, 0, 0.3856]]}}, "values": {"formation_energy_eV_per_atom": -0.445, "energy_above_hull_meV_per_atom": 62, "cohesive_energy_eV_per_atom": 2.58, "band_gap_eV": 0.29, "gap_is_direct": false, "least_direct_gap_eV": 0.43, "density_g_per_cm3": 4.91, "volume_Å3_per_atom": 19.52, "magnetic_order": "none", "dimensions_of_bonding": 3, "is_polar": false, "nearest_neighbours_Å": {"Zn–As": 2.48, "Mg–As": 2.67}, "neighbours": {"Mg1": "5 As (1 at 2.67, 2 at 2.77 and 2 at 2.79 Å), 1 Mg at 3.08 Å and 1 Zn at 3.18 Å", "Mg2": "6 As at 2.76 to 2.89 Å [MgAs₆ octahedron, angles 85 to 94°]", "Zn1": "4 As (2 at 2.48, 1 at 2.51 and 1 at 2.59 Å), 3 Zn (1 at 2.64 and 2 at 3.05 Å) and 1 Mg at 3.18 Å [ZnAs₄ tetrahedron, angles 107 to 118°]", "Zn2": "4 As (1 at 2.49, 2 at 2.53 and 1 at 2.60 Å) and 2 Zn at 3.05 Å [ZnAs₄ tetrahedron, angles 106 to 114°]", "As1": "4 Zn (1 at 2.51, 2 at 2.53 and 1 at 2.59 Å) and 3 Mg (2 at 2.76 and 1 at 2.88 Å)", "As2": "3 Zn (2 at 2.48 and 1 at 2.60 Å) and 4 Mg (1 at 2.67, 2 at 2.79 and 1 at 2.89 Å)", "As3": "1 Zn at 2.49 Å, 1 As at 2.51 Å and 4 Mg (2 at 2.77 and 2 at 2.87 Å)"}, "lowest_mixture_of_other_formulas": [{"formula": "MgZn2As2", "space_group": "P-3m1", "share_of_atoms": 0.625, "formation_energy_eV_per_atom": -0.433, "structure_is_by_analogy": true}, {"formula": "Mg3As2", "space_group": "Ia-3", "share_of_atoms": 0.268, "formation_energy_eV_per_atom": -0.794, "structure_is_from": "the Materials Project"}, {"formula": "ZnAs2", "space_group": "P2_1/c", "share_of_atoms": 0.107, "formation_energy_eV_per_atom": -0.223, "structure_is_from": "the Materials Project"}], "energy_above_that_mixture_meV_per_atom": 62}, "notes_on_the_results": {"notes": ["With a gap as narrow as this crystal's, r²SCAN can put the wrong valley lowest, as it does in Ge.", "Through its 5 As, Mg1 shares a face with 1 Mg, edges with 4 Mg and 1 Zn, and corners with 4 Mg (Mg–As–Mg 126 to 128°) and 9 Zn. Through its 6 As, Mg2 shares a face with 1 Mg, edges with 4 Mg and 5 Zn, and corners with 4 Mg (Mg–As–Mg 126 to 128°) and 7 Zn. Through its 4 As, Zn1 shares edges with 3 Mg and 3 Zn, and corners with 8 Mg and 4 Zn (Zn–As–Zn 109°). Through its 4 As, Zn2 shares edges with 3 Mg and 2 Zn, and corners with 8 Mg and 4 Zn (Zn–As–Zn 106 to 109°).", "The relaxed crystal is itself among the listed phases, one built by analogy with a form of Sr₂Zn₂As₃.", "No moments survive from a start with parallel spins.", "The band gap is indirect, from a point near k = (0.01, 0, −0.22) to the zone-boundary point k = (1, 0, −0.5). The least direct gap lies at the zone-boundary point k = (1, 0, −0.5). Here k is in the reciprocal axes of the conventional cell.", "In r²SCAN, a gap as narrow as this crystal's is often half the real one, or less."]}, "run_times": {"relaxation_and_ground_state": ["The learned potential PET-MAD, first guess at the structure, which DFT may not use (14 atoms): 20 s on 4 vCPUs (AMD EPYC).", "r²SCAN single point, 2 runs (14 atoms): 19 s (40 k-points, spin-polarised) and 23 s (144 k-points) on 4 vCPUs.", "r²SCAN single point (14 atoms, 160 k-points): 10 s on 16 vCPUs (AMD EPYC).", "r²SCAN relaxation (14 atoms, 81 k-points, 6 steps): 10 s on 16 vCPUs (Intel Xeon).", "r²SCAN single point with band energies, 3 runs (14 atoms, 96 k-points): from 8 s (bands at 30 k-points) to 14 s (bands at 149 k-points) on 16 vCPUs (AMD EPYC), summing to 32 s.", "Together these used 18 vCPU-minutes."]}}